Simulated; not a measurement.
{"formula": "Sr2GaAlSe5", "space_group": "Cmc2_1", "property": "effective masses", "method": {"name": "r²SCAN+rVV10 without spin–orbit coupling or phonons, as the bare bands' conductivity masses, averaged over each edge's carriers at 300 K", "program": "The DFT code and BoltzTraP2 26.3.1", "known_error": "In our tests against HSE06 with spin–orbit coupling, r²SCAN's mean masses were 8% off for the electrons of 12 semiconductors and 13% off for the holes of nine, which were mostly too light."}, "notes": ["A carrier's mass is the harmonic mean over directions.", "The distance to the next band is the least at one k-point, among the states within 0.1 eV of the edge.", "Coordinates of k are in the reciprocal axes of the conventional cell.", "The remaining notes are on the crystal's structure and ground state.", "The gap in r²SCAN+rVV10 is typically 20 to 30% too narrow, by our tests."], "caution": "Some of these results are doubtful; see the notes after them.", "values": {"electron_mass_mₑ": 0.38, "electron_masses_by_direction_mₑ": {"along a": 0.16, "along c": 0.66, "along b": 3.9}, "electron_density_of_states_mass_mₑ": 0.65, "effective_density_of_conduction_states_at_300_K_per_cm3": 1.3e+19, "conduction_bottom_at": "zone-boundary point k = (0, 1, 0)", "distance_to_the_next_conduction_band_eV": 0.22, "hole_mass_mₑ": 0.9, "hole_masses_by_direction_mₑ": {"along a": 0.46, "along c": 1.3, "along b": 2.5}, "hole_density_of_states_mass_mₑ": 1.3, "effective_density_of_valence_states_at_300_K_per_cm3": 3.7e+19, "valence_top_at": "Γ", "distance_to_the_next_valence_band_eV": 0.0}, "structure": {"cell": {"a": 3.889, "b": 18.713, "c": 12.404}, "sites": [["Sr", "4a", 0, 0.1156, 0], ["Sr", "4a", 0, 0.1231, 0.3794], ["Ga", "4a", 0, 0.4371, 0.2329], ["Al", "4a", 0, 0.2265, 0.6575], ["Se", "4a", 0, 0.0429, 0.6222], ["Se", "4a", 0, 0.2835, 0.0216], ["Se", "4a", 0, 0.3114, 0.2926], ["Se", "4a", 0, 0.3525, 0.687], ["Se", "4a", 0, 0.4956, 0.4007]], "relaxed_in": "r²SCAN+rVV10", "starting_structure": "a calculated one from the Alexandria database"}, "ground_state": {"method": "r²SCAN+rVV10", "program": "dft", "energy_above_hull_meV_per_atom": 67, "magnetic_order": "none"}, "notes_on_the_results": {"notes": ["HSE06 puts the conduction bottom at Γ, so the electrons' masses may differ from these."]}, "run_times": {"this_property": ["r²SCAN+rVV10 single point with band energies, 6 runs (18 atoms, 20 k-points): from 17 s (bands at 34 k-points) to 1.9 min (bands at 320 k-points) on 16 vCPUs (AMD EPYC), summing to 6.3 min.", "BoltzTraP2, band interpolation and Boltzmann transport (18 atoms, 9 bands, 653 irreducible k-points): 15 s on 4 vCPUs (AMD EPYC).", "Together these used 1.7 vCPU-hours."]}}